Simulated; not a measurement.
{"formula": "Rb4AuBr3", "space_group": "Cmmm", "property": "relaxed structure and formation energy", "method": {"name": "r²SCAN+rVV10", "program": "our DFT code"}, "notes": ["A learned potential took the relaxation's first steps, and DFT finished it. No distortion of lower symmetry was looked for, except any that an order of spins or orbitals brings, so the crystal may be unstable against one.", "The values with spin–orbit coupling rest on a further run, with no atom moved. All the others leave it out. In our tests on six compounds, our DFT code and VASP differed by 0.01 eV per atom on average in the coupling's effect on the formation energy.", "The hull is built from a list of measured and predicted phases of these elements, in the same method. Most of those were relaxed by a learned potential and then loosely by DFT, which in a few left the potential's cell as it was.", "In our tests the cohesive energies of 22 transition metals missed by 0.4 eV per atom on average, and a compound carries its elements' errors in proportion.", "A label such as Rb1 counts that element's sites, in the structure's order.", "The formation energy is relative to bcc Rb, fcc Au and solid Br₂.", "Our list of phases has no other structure of this formula, so none was compared.", "In our tests on compounds of Rh, Ir, Pd, Pt or Au with oxygen or a halogen, the gap in r²SCAN+rVV10 was typically 30 to 50% narrower than HSE06's, which may itself be too wide."], "values": {"formation_energy_eV_per_atom": -1.521, "energy_above_hull_meV_per_atom": 33, "cohesive_energy_eV_per_atom": 2.97, "band_gap_eV": 3.67, "gap_is_direct": true, "least_direct_gap_eV": 3.67, "density_g_per_cm3": 4.02, "volume_Å3_per_atom": 40.18, "magnetic_order": "none", "formation_energy_with_spin_orbit_eV_per_atom": -1.501, "band_gap_with_spin_orbit_eV": 3.58, "least_direct_gap_with_spin_orbit_eV": 3.58, "dimensions_of_bonding": 3, "is_polar": false, "nearest_neighbours_Å": {"Rb–Br": 3.41, "Rb–Au": 3.43}, "neighbours": {"Rb1": "4 Br (2 at 3.41 and 2 at 3.43 Å) and 2 Au at 3.44 Å [RbBr₄, with angles of 90 and 179°]", "Rb2": "5 Br (1 at 3.42 and 4 at 3.43 Å) and 1 Au at 3.43 Å", "Au": "6 Rb (2 at 3.43 and 4 at 3.44 Å) [octahedron]", "Br1": "6 Rb (4 at 3.41 and 2 at 3.42 Å)", "Br2": "6 Rb at 3.43 Å"}, "lowest_mixture_of_other_formulas": [{"formula": "RbBr", "space_group": "Pm-3m", "share_of_atoms": 0.75, "formation_energy_eV_per_atom": -1.985, "structure_is_from": "the Materials Project"}, {"formula": "RbAu", "space_group": "Cmcm", "share_of_atoms": 0.25, "formation_energy_eV_per_atom": -0.26, "structure_is_from": "Alexandria"}], "energy_above_that_mixture_meV_per_atom": 33}, "structure": {"cell": {"a": 9.71, "b": 13.702, "c": 4.833}, "sites": [["Rb", "4g", 0.2483, 0, 0], ["Rb", "4j", 0, 0.2494, 0.5], ["Au", "2c", 0.5, 0, 0.5], ["Br", "2d", 0, 0, 0.5], ["Br", "4e", 0.25, 0.25, 0]], "relaxed_in": "r²SCAN+rVV10", "before_relaxation": {"source": "a calculated one from the Alexandria database", "space_group": "Cmmm", "cell": {"a": 9.981, "b": 14.07, "c": 4.963}, "sites": [["Rb", "4g", 0.2463, 0, 0], ["Rb", "4j", 0, 0.2486, 0.5], ["Au", "2c", 0.5, 0, 0.5], ["Br", "2d", 0, 0, 0.5], ["Br", "4e", 0.25, 0.25, 0]]}}, "notes_on_the_results": {"notes": ["The RbBr in the mixture lies 3 meV per atom below its usual form, which is in space group Fm-3m (COD 9009737).", "The RbAu in the mixture lies 20 meV per atom below a measured form, which is in space group Pm-3m (COD 1517938).", "The relaxed crystal is itself among the listed phases, one from Alexandria.", "No moments survive from a start with parallel spins.", "The band gap is direct, at the zone-boundary point k = (0, 0, 0.5). Here k is in the reciprocal axes of the conventional cell."], "on_the_method": {"known_error": "On compounds with a large volume per atom in our tests, it missed measured formation enthalpies by 0.06 eV per atom and volumes by 1.7% on average. Its competing phases and elements may have used any of our builds. Put on one zero, their energies agreed within 0.13 meV per atom in nine of ten, but about one magnetic run in fifty ended in another state."}}, "run_times": {"relaxation_and_ground_state": ["The learned potential PET-MAD, first guess at the structure, which DFT may not use (8 atoms): 14 s on 4 vCPUs (Intel Xeon).", "Our DFT code, r²SCAN+rVV10 single point, 2 runs (8 atoms): 10 s (16 k-points) and 11 s (32 k-points, spin-polarised) on 4 vCPUs (Intel Xeon).", "Our DFT code, r²SCAN+rVV10 relaxation (8 atoms, 32 k-points, 5 steps): 32 s on 4 vCPUs (Intel Xeon).", "Our DFT code, r²SCAN+rVV10 relaxation (8 atoms, 120 k-points, 2 steps): 11 s on 16 vCPUs (Intel Xeon).", "Our DFT code, r²SCAN+rVV10 single point with band energies (8 atoms, 32 k-points, bands at 65 k-points): 8 s on 16 vCPUs (Intel Xeon).", "Our DFT code, r²SCAN+rVV10 single point with band energies (8 atoms, 32 k-points, bands at 25 k-points): 18 s on 4 vCPUs (Intel Xeon).", "Our DFT code, r²SCAN+rVV10+SOC single point with band energies (8 atoms, 16 k-points, bands at 9 k-points): 11 s on 16 vCPUs (Intel Xeon).", "Together these used 14 vCPU-minutes."]}}